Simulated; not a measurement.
{"formula": "CaPt2O4", "space_group": "P4_2/mmc", "property": "surface energy and work function", "of": {"face": "(1 0 0)", "terminations": ["Ca, with PtO4 at 1.47 Å beneath it as cut", "PtO4, with CaPt2 at 1.38 Å beneath it as cut"]}, "method": {"name": "r²SCAN on a slab", "program": "dft", "known_error": "In our r²SCAN tests on four faces of Fe and Ni, work functions were 0.25 to 1.0 eV too low, and Fe's mean surface energy matched measurement; other magnets' are untested."}, "notes": ["The slab was started in the crystal's magnetic order, and no other was tried at the face.", "The surface stress is rough: in our test on one face of a metal, it went from 0.8 to 1.9 N/m with the mesh and the thickness.", "The cut breaks 12.4 Ca–O (2.47 Å) bonds per nm², for the two new faces together.", "The slab's two sides differ, so its energy and stress are their means, and any pair of numbers is in the order of the terminations.", "The slab is bare and stoichiometric. A learned potential (PET-OMat) chose its cut and starting positions, from which r²SCAN relaxed it, with its middle held. A reconstruction may have been missed, and no other thickness was tried.", "The values leave out spin–orbit coupling.", "The remaining notes are on the crystal's structure and ground state.", "Without a U, r²SCAN can turn an insulating oxide or halide with moments into a metal.", "r²SCAN can give a metal moments that are too large, or that the real one lacks, and can choose the wrong order."], "caution": "The crystal's structure or ground state is in some doubt; see the notes after the results.", "values": {"mean_surface_energy_J_per_m2": 0.73, "work_function_eV": [1.95, 6.65], "mean_tensile_surface_stress_averaged_over_directions_N_per_m": -0.6, "outer_atoms_move_out_from_slab_middle_A": [{"Ca": -0.32}, {"Pt": -0.09, "O": -0.09}]}, "structure": {"cell": {"a": 5.708, "c": 5.669}, "sites": [["Ca", "2c", 0, 0.5, 0], ["Pt", "4j", 0.2414, 0, 0], ["O", "8n", 0.2426, 0.2426, 0.25]], "relaxed_in": "r²SCAN", "starting_structure": "a calculated one from the Materials Project", "slab": {"atoms": 28, "thickness_A": 11.4, "surface_cell": {"a": 5.67, "b": 5.71, "gamma": 90.0}}}, "ground_state": {"method": "r²SCAN", "program": "dft", "energy_above_hull_meV_per_atom": 119, "magnetic_order": "ferromagnetic", "kind_of_order_is_decided_in_this_method": false}, "notes_on_the_results": {"notes": ["Another cut of this face gives 0.61 J/m².", "The remaining notes are on the crystal's structure and ground state.", "The magnetic order is undecided, since the lowest states are too close to rank with confidence.", "The moments vanish in a run with spin–orbit coupling, so the magnetic order that is given may exist only without it."]}, "run_times": {"this_property": ["The learned potential PET-OMat, first guess at the structure, which DFT may not use (14 atoms): 14 s on 4 vCPUs (AMD EPYC).", "The learned potential PET-OMat, screening and relaxations of candidate slabs, 3 runs (at most 96 atoms): from 82 s (1 face) to 6.9 min (12 faces) on 16 vCPUs, summing to 10 min.", "r²SCAN relaxation in a fixed cell, 4 runs (spin-polarised, cell with vacuum): from 88 s (56 atoms, 25 k-points, 5 steps) to 6.1 min (28 atoms, 49 k-points, 5 steps) on 16 vCPUs (AMD EPYC), summing to 14 min.", "r²SCAN single point, 12 runs (spin-polarised): from 48 s (14 atoms, 1,200 k-points) to 7.4 min (56 atoms, 50 k-points, cell with vacuum) on 16 vCPUs, summing to 25 min.", "Together these used 13 vCPU-hours.", "These runs were for 4 cuts of its faces together."]}}